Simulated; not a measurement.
{"material": "amorphous Al₀.₈Hf₀.₂O₁.₆ on monolayer MoSe₂", "family": "amorphous insulators on monolayer channels", "design": {"channel": "MoSe2", "host": "Al", "guest": "Hf", "share": 0.2, "nitrogen": 0}, "what": "one cell of amorphous Al₀.₈Hf₀.₂O₁.₆", "formula": "Al36Hf9O72", "method": "Quenched from the melt with the learned potential PET-MAD, which also gave the vibrations, and relaxed with its cell in r²SCAN (our DFT code). The gap with vibrations is from one snapshot, so its difference from the gap at rest is noisy. A gap is at Γ. It passes over one filled level for every 20 anions, and up to as many empty ones that are spread over fewer than ten atoms. Our DFT code is version 0.2.0, and VASP is version 6.6.1, in our patched build r10. PET-MAD gives forces in two ways, as the gradient of its energy and by a quicker direct prediction, which needn't agree with it. This cell was quenched with the gradient, and the glasses in the method's own check against measurements with the direct forces. The optical permittivity is from r²SCAN in VASP.", "check_against_measurements": {"summary": "This method failed its check, against 20 barriers for holes by photoemission on MoS₂ and WS₂ of one or more layers. A change of insulator was 1.31 eV off (root mean square), where 0.5 was allowed and predicting no change gives 1.28. The values were 1.0 eV off, and the worst, one each of TiO₂ and ZnO, 2.5 eV. Three changes of channel on silica were 0.95 eV off, against 0.57. Six conduction edges by internal photoemission were from 0.4 eV too low to 1.4 eV too high. These figures are from before hydrogen was tethered to the anions in the melt. The channel's gap, which the barrier for electrons subtracts, is unchecked, as are the density, the permittivity and the bonds.", "properties": {}}, "caveats": ["By our own rule, a cell is partly crystallised if its cations' strongest Bragg peak is over half a perfect crystal's. Glassy ones have 0.15 to 0.4 of it, and some lie between.", "The hybrid's gaps of these glasses can miss those of real films by about 2 eV either way. Silica's is 9.9 eV against a measured 8.9 (Afanas'ev and Stesmans, 2000)."], "quench_ps": 14.1, "partly_crystallised": false, "density_g_cm3": 4.592, "optical_permittivity_zz": 3.061, "gap_ev": {"r2scan": 4.687, "hse06": 5.753, "dielectric_dependent_pbe0": 7.261, "dielectric_dependent_pbe0_with_vibrations": 7.062}, "cations": {"Al": {"anions_around": 4.528, "median_bond_angstrom": 1.801}, "Hf": {"anions_around": 6.778, "median_bond_angstrom": 2.123}}, "largest_force_left_ev_angstrom": 0.031, "structure_from_learned_potential": {"lattice_angstrom": [[11.071, 0.0, 0.0], [0.0, 11.071, 0.0], [0.0, 0.0, 11.071]], "sites_fractional": [["Al", 0.9625, 0.3036, 0.3034], ["O", 0.4689, 0.6116, 0.0557], ["Al", 0.5945, 0.3749, 0.1277], ["O", 0.0707, 0.0315, 0.4088], ["O", 0.7417, 0.3747, 0.6217], ["O", 0.8263, 0.9992, 0.4726], ["O", 0.2128, 0.5948, 0.9681], ["Al", 0.8835, 0.0529, 0.1025], ["O", 0.4982, 0.3669, 0.7268], ["Al", 0.2186, 0.6238, 0.2712], ["O", 0.4551, 0.5664, 0.4129], ["O", 0.895, 0.3926, 0.1912], ["O", 0.7275, 0.7661, 0.603], ["O", 0.8933, 0.9578, 0.9657], ["Al", 0.1143, 0.893, 0.6803], ["O", 0.0543, 0.5349, 0.818], ["O", 0.9055, 0.1285, 0.255], ["O", 0.6256, 0.158, 0.8773], ["O", 0.2231, 0.6165, 0.4336], ["O", 0.4668, 0.8956, 0.0083], ["O", 0.7078, 0.7595, 0.9705], ["O", 0.0267, 0.4171, 0.4027], ["O", 0.85, 0.1889, 0.0279], ["O", 0.3383, 0.7169, 0.2227], ["O", 0.09, 0.213, 0.804], ["Al", 0.4369, 0.405, 0.3889], ["Hf", 0.1748, 0.219, 0.9762], ["O", 0.2376, 0.9861, 0.2618], ["Al", 0.6197, 0.0688, 0.2157], ["Al", 0.6089, 0.0626, 0.7613], ["Hf", 0.3656, 0.8875, 0.1694], ["O", 0.5075, 0.9646, 0.2656], ["Al", 0.3592, 0.9612, 0.8998], ["O", 0.9895, 0.9224, 0.1847], ["O", 0.0006, 0.3736, 0.6338], ["O", 0.8997, 0.7669, 0.8027], ["Al", 0.7311, 0.8158, 0.1174], ["Al", 0.8267, 0.5385, 0.165], ["O", 0.738, 0.9757, 0.1521], ["O", 0.0759, 0.6898, 0.2881], ["O", 0.0529, 0.357, 0.9823], ["Al", 0.5417, 0.7479, 0.9892], ["Al", 0.3353, 0.3884, 0.7395], ["O", 0.2607, 0.5106, 0.6619], ["Al", 0.877, 0.4135, 0.5129], ["O", 0.0379, 0.5919, 0.5669], ["O", 0.0732, 0.9479, 0.8288], ["O", 0.1277, 0.8372, 0.5112], ["Al", 0.5392, 0.1225, 0.481], ["O", 0.4763, 0.9722, 0.7675], ["Al", 0.7712, 0.6912, 0.4605], ["O", 0.8428, 0.5781, 0.7041], ["O", 0.0434, 0.7354, 0.0448], ["Al", 0.0223, 0.3611, 0.8003], ["Al", 0.5383, 0.8672, 0.3968], ["Al", 0.9723, 0.9256, 0.4834], ["Al", 0.98, 0.7645, 0.1914], ["Al", 0.2136, 0.1497, 0.723], ["Al", 0.8888, 0.3575, 0.0193], ["O", 0.7421, 0.9661, 0.7402], ["O", 0.8323, 0.708, 0.1902], ["Al", 0.0789, 0.0692, 0.2491], ["Al", 0.9024, 0.9303, 0.8021], ["Al", 0.7339, 0.9265, 0.5832], ["O", 0.6534, 0.1271, 0.3605], ["O", 0.4731, 0.4216, 0.2317], ["O", 0.5243, 0.3048, 0.474], ["O", 0.3993, 0.5331, 0.8447], ["O", 0.2215, 0.4918, 0.1888], ["O", 0.6038, 0.1534, 0.6272], ["O", 0.8074, 0.5413, 0.4432], ["O", 0.2106, 0.0162, 0.6336], ["O", 0.1196, 0.74, 0.7263], ["O", 0.915, 0.7765, 0.4373], ["O", 0.2815, 0.3688, 0.3957], ["O", 0.7207, 0.3706, 0.0246], ["O", 0.5499, 0.7402, 0.8217], ["Al", 0.6977, 0.215, 0.9966], ["O", 0.9599, 0.9335, 0.6436], ["Hf", 0.0767, 0.9131, 0.0012], ["Hf", 0.5296, 0.6174, 0.2392], ["Hf", 0.1487, 0.4304, 0.5357], ["O", 0.3163, 0.8191, 0.8289], ["O", 0.2574, 0.2827, 0.6434], ["Hf", 0.2534, 0.9781, 0.4494], ["Hf", 0.3353, 0.4647, 0.0273], ["O", 0.3834, 0.8287, 0.4284], ["O", 0.6315, 0.7373, 0.3779], ["O", 0.2543, 0.9321, 0.031], ["O", 0.1061, 0.2349, 0.267], ["O", 0.8577, 0.2739, 0.428], ["O", 0.5823, 0.7716, 0.1562], ["O", 0.0744, 0.0909, 0.0766], ["O", 0.5898, 0.9553, 0.5162], ["O", 0.3846, 0.7132, 0.6379], ["Al", 0.3625, 0.6756, 0.4886], ["Al", 0.5974, 0.3125, 0.615], ["O", 0.9054, 0.5365, 0.025], ["O", 0.3876, 0.0887, 0.4576], ["Hf", 0.7304, 0.7032, 0.7879], ["O", 0.2749, 0.3541, 0.8851], ["Al", 0.223, 0.34, 0.2484], ["O", 0.6679, 0.5267, 0.8274], ["Al", 0.8105, 0.1307, 0.3865], ["Al", 0.0653, 0.6972, 0.4534], ["Al", 0.535, 0.4542, 0.8597], ["Al", 0.9882, 0.6438, 0.7143], ["O", 0.6064, 0.2026, 0.1329], ["O", 0.6718, 0.5166, 0.1945], ["O", 0.2836, 0.2905, 0.108], ["O", 0.2858, 0.1026, 0.8644], ["Al", 0.784, 0.4435, 0.7568], ["Hf", 0.258, 0.6441, 0.7931], ["O", 0.4997, 0.3832, 0.9956], ["Al", 0.4472, 0.8191, 0.735], ["Al", 0.0502, 0.5802, 0.9764], ["O", 0.8707, 0.3552, 0.8483]]}, "structure_after_r2scan": {"lattice_angstrom": [[11.245, 0.026, 0.163], [0.026, 10.775, 0.167], [0.163, 0.167, 11.136]], "sites_fractional": [["Al", 0.9646, 0.3112, 0.3025], ["O", 0.4665, 0.6147, 0.0575], ["Al", 0.592, 0.3761, 0.1243], ["O", 0.0683, 0.0352, 0.4083], ["O", 0.7431, 0.3689, 0.6256], ["O", 0.8224, 0.0022, 0.479], ["O", 0.2107, 0.5905, 0.9613], ["Al", 0.887, 0.049, 0.1061], ["O", 0.4951, 0.3648, 0.7217], ["Al", 0.2193, 0.6268, 0.2735], ["O", 0.4499, 0.5626, 0.4153], ["O", 0.8923, 0.3966, 0.1902], ["O", 0.7261, 0.7639, 0.6034], ["O", 0.8946, 0.9527, 0.9693], ["Al", 0.1111, 0.896, 0.68], ["O", 0.0586, 0.5234, 0.8126], ["O", 0.9062, 0.1267, 0.255], ["O", 0.6386, 0.1702, 0.8707], ["O", 0.2214, 0.6147, 0.4346], ["O", 0.4664, 0.9015, 0.0092], ["O", 0.7086, 0.7585, 0.9682], ["O", 0.0326, 0.4208, 0.4], ["O", 0.8511, 0.1883, 0.0305], ["O", 0.3403, 0.7198, 0.2254], ["O", 0.0908, 0.217, 0.8121], ["Al", 0.4333, 0.3993, 0.3887], ["Hf", 0.1757, 0.2267, 0.9794], ["O", 0.2374, 0.994, 0.2617], ["Al", 0.6216, 0.0664, 0.2187], ["Al", 0.6116, 0.0655, 0.7662], ["Hf", 0.3651, 0.8942, 0.1708], ["O", 0.5064, 0.9641, 0.2669], ["Al", 0.3582, 0.9606, 0.902], ["O", 0.9898, 0.9189, 0.1835], ["O", 0.9983, 0.3654, 0.6262], ["O", 0.8999, 0.7653, 0.8004], ["Al", 0.7341, 0.815, 0.1118], ["Al", 0.818, 0.5386, 0.1523], ["O", 0.74, 0.9746, 0.1542], ["O", 0.0781, 0.6934, 0.2916], ["O", 0.0556, 0.3702, 0.9979], ["Al", 0.5442, 0.7514, 0.9895], ["Al", 0.3352, 0.3883, 0.7339], ["O", 0.2702, 0.5164, 0.6505], ["Al", 0.8775, 0.4114, 0.5147], ["O", 0.0396, 0.5925, 0.5708], ["O", 0.0723, 0.9493, 0.8291], ["O", 0.1256, 0.8388, 0.514], ["Al", 0.5379, 0.1212, 0.4827], ["O", 0.4775, 0.9796, 0.7727], ["Al", 0.7698, 0.6939, 0.4605], ["O", 0.8477, 0.5727, 0.7097], ["O", 0.046, 0.7253, 0.0476], ["Al", 0.0185, 0.3595, 0.7861], ["Al", 0.5315, 0.865, 0.4009], ["Al", 0.9688, 0.9314, 0.4882], ["Al", 0.9796, 0.7566, 0.1911], ["Al", 0.2102, 0.148, 0.7282], ["Al", 0.8884, 0.3578, 0.0196], ["O", 0.7394, 0.9617, 0.7428], ["O", 0.8322, 0.7049, 0.1877], ["Al", 0.0767, 0.0697, 0.2479], ["Al", 0.9032, 0.9313, 0.805], ["Al", 0.7248, 0.9283, 0.5858], ["O", 0.6541, 0.1267, 0.3599], ["O", 0.472, 0.4182, 0.2325], ["O", 0.5249, 0.3036, 0.4755], ["O", 0.4024, 0.5382, 0.8419], ["O", 0.2252, 0.4961, 0.1887], ["O", 0.6069, 0.1493, 0.6249], ["O", 0.8089, 0.5418, 0.4483], ["O", 0.2098, 0.0191, 0.6331], ["O", 0.1201, 0.7395, 0.7291], ["O", 0.9149, 0.7799, 0.4404], ["O", 0.28, 0.3622, 0.3939], ["O", 0.7223, 0.3737, 0.0256], ["O", 0.5538, 0.7448, 0.8227], ["Al", 0.702, 0.2149, 0.9969], ["O", 0.962, 0.9432, 0.6468], ["Hf", 0.0785, 0.9083, 0.0008], ["Hf", 0.5268, 0.6183, 0.241], ["Hf", 0.1496, 0.432, 0.5316], ["O", 0.3198, 0.8196, 0.8291], ["O", 0.2527, 0.2847, 0.6447], ["Hf", 0.2516, 0.9813, 0.4485], ["Hf", 0.3391, 0.4702, 0.0256], ["O", 0.3771, 0.827, 0.4289], ["O", 0.6298, 0.7365, 0.38], ["O", 0.2526, 0.9252, 0.0337], ["O", 0.1035, 0.2386, 0.2613], ["O", 0.8593, 0.2757, 0.4259], ["O", 0.5863, 0.7716, 0.1535], ["O", 0.0752, 0.0906, 0.075], ["O", 0.5829, 0.9505, 0.5191], ["O", 0.3903, 0.7195, 0.6386], ["Al", 0.3568, 0.6689, 0.4967], ["Al", 0.5992, 0.3125, 0.6124], ["O", 0.8978, 0.5378, 0.0126], ["O", 0.3892, 0.088, 0.4566], ["Hf", 0.7323, 0.7021, 0.7883], ["O", 0.2789, 0.3565, 0.8829], ["Al", 0.2238, 0.3399, 0.2476], ["O", 0.6648, 0.521, 0.8229], ["Al", 0.8085, 0.1327, 0.3839], ["Al", 0.0626, 0.7005, 0.4541], ["Al", 0.5315, 0.4496, 0.8524], ["Al", 0.9897, 0.642, 0.7182], ["O", 0.6052, 0.2, 0.1296], ["O", 0.6668, 0.5164, 0.192], ["O", 0.2854, 0.2907, 0.1077], ["O", 0.2823, 0.1028, 0.8662], ["Al", 0.7827, 0.4355, 0.7598], ["Hf", 0.2609, 0.6458, 0.7888], ["O", 0.5006, 0.3829, 0.9937], ["Al", 0.452, 0.8235, 0.735], ["Al", 0.0528, 0.5547, 0.976], ["O", 0.8753, 0.3493, 0.8496]]}, "run_times": ["r²SCAN and HSE06 on the channel in our DFT code, 2 runs (3 to 12 atoms): 10 to 58 s each on 16 vCPUs (AMD EPYC).", "melt and quench of the film with PET-MAD, 16 runs (155 atoms): 2,540 to 5,944 s each on 4 vCPUs (AMD EPYC).", "relaxation of the sheet on the film with PET-MAD and D3, 16 runs (191 atoms): 430 to 1,486 s each on 4 vCPUs (AMD EPYC, Intel Xeon).", "r²SCAN+rVV10 relaxation of the stack in our DFT code, 16 runs (191 atoms): 97 to 291 s each on 16 vCPUs (AMD EPYC).", "melt, quench and vibrations of the glass with PET-MAD, on its energy's gradient, 6 runs (117 atoms): 4,605 to 6,360 s each on 4 vCPUs (AMD EPYC).", "r²SCAN relaxation of the glass in our DFT code, 6 runs (117 atoms): 74 to 332 s each on 16 vCPUs (AMD EPYC).", "levels of the glass in our DFT code, once with HSE06 and twice with dielectric-dependent PBE0, 6 runs (117 atoms): 200 to 386 s each on 16 vCPUs (AMD EPYC)."]}